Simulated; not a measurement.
{"guest": "Sn", "face": "NiSi(111)", "about": "Sn in place of Ni, from the face inwards. That bears on whether it gathers at the face of a growing film of NiSi, or is buried in it. The face was cut from the crystal with a = 5.16, b = 3.36, c = 5.60 Å, with Ni and Si outermost.", "method": "Plane-wave PAW DFT in VASP 6.6.1, with its usual datasets at 450 eV. rev-vdW-DF2 made the structures, from the proposals of the learned potential PET-MAD. RPBE, BEEF-vdW and r²SCAN+rVV10 are single points on those, with all lengths scaled to each one's own lattice. The face is an ideal one, in a small cell with no other defect, and energies are electronic unless they say otherwise. The slab is Ni36Si40, 10.7 Å thick with its lowest 26 atoms held, in a cell of 0.77 nm² by 24.3 Å. Its k-mesh is 2×3 shifted for structures and 4×5 shifted for energies, which are extrapolated from a Gaussian smearing of 0.2 eV, and have a dipole correction. The slab's runs have no spin, and each state was tested for a magnet from one start in rev-vdW-DF2. As the clean slab relaxed, an atom moved by 0.33 Å from the ideal cut. Against rev-vdW-DF2's, lengths are +1.0% in RPBE, +0.5% in BEEF-vdW, -0.8% in r²SCAN+rVV10. The guest is counted from solid α-Sn, and the atom that it replaces from ferromagnetic solid Ni, which needn't be in equilibrium with this compound.", "search": "One Ni atom was replaced in each of 4 of its planes. At each site, PET-MAD relaxed 32 starts up to 1.5 Å off the site, and DFT the lowest one or two that stayed within 2.4 Å of it and left the other atoms on theirs. Any structure in which whole planes of the film had slid was set aside, even if lower, since these values are for the unfaulted film. The guest may be lower between the atoms, on top of the face, or where a neighbour has filled the site, none of which is sought here, and nor is any barrier.", "known_errors": ["Our check against measurements, mostly quoted ones, had only lone atoms in pure metals, with no halogen and only two on a lattice site. It added the interstitials' zero-point energies. For the deepest H's energy against the enthalpy of solution in the bulk, in 14 cases (H), rev-vdW-DF2 was off by a mean 0.11 eV (24% of their mean size), and by 21% in the changes between them, which met our mark. The first figure is 42% in RPBE, 52% in BEEF-vdW and 23% in r²SCAN+rVV10. For the face's state against the deepest, beside the enthalpy of segregation, in 15 cases (C, S, Si and H), rev-vdW-DF2 was off by a mean 0.29 eV (23% of their mean size), and by 56% in the changes between them, which missed our mark. The first figure is 25% in RPBE, 25% in BEEF-vdW and 30% in r²SCAN+rVV10. Those on a lattice site were off by 0.70 eV (50%) and 0.75 eV (79%), against measurements that we had marked beforehand as weak.", "In random samples, the differences between a case's states and tops moved by a mean 0.01 eV (1% of their mean size) and at most 0.10 eV, in 174 cases, with two more k-points each way in rev-vdW-DF2. Lone atoms' formation energies then moved by a mean 0.01 eV (1% of their mean size) and at most 0.14 eV, in 171 cases. The Bader charges' grid wasn't tested.", "Our DFT code, a second code with its own datasets, differed on the energies between states and tops by a mean 0.02 eV (1% of their mean size) and at most 0.14 eV, in 122 cases, and in r²SCAN+rVV10 by a mean 0.02 eV (1% of their mean size) and at most 0.15 eV, in 122 cases. It didn't repeat the formation energies.", "On lattice sites, a larger slab moved those differences in rev-vdW-DF2 by a mean 0.11 eV (13% of their mean size) and at most 0.53 eV, in 18 cases, and the formation energies by a mean 0.09 eV (5% of their mean size) and at most 0.59 eV, in 20 cases.", "Between the atoms, a larger slab moved those differences in rev-vdW-DF2 by a mean 0.08 eV (4% of their mean size) and at most 0.37 eV, in 9 cases, and the formation energies by a mean 0.05 eV (4% of their mean size) and at most 0.20 eV, in 9 cases.", "With three times the starts, on the same potential, 1 of 119 states and 1 of 15 tops were new or over 0.05 eV lower."], "sites": [{"site_under_the_outermost_atoms_Å": 0.3, "the_guest_lies": "beside or over the vacancy, rather than in it", "formation_energy_eV": {"rev-vdW-DF2": 0.76, "RPBE": 0.76, "BEEF-vdW": 0.68, "r²SCAN+rVV10": 0.84, "range": "0.16 eV, 21% of their mean size", "signs": "agree"}, "energy_over_that_at_4.0_Å_eV": {"rev-vdW-DF2": -3.05, "RPBE": -3.0, "BEEF-vdW": -3.11, "r²SCAN+rVV10": -3.23, "range": "0.23 eV, 7% of their mean size", "signs": "agree"}, "in_rev-vdW-DF2": {"move_off_the_site_Å": 1.79, "height_over_the_clean_face's_outermost_atoms_Å": 1.46, "nearest_neighbours_Å": {"Si": [2.77, 2.79, 2.84], "Ni": [2.99]}, "bader_charge_e": 0.34, "largest_move_of_a_film_atom_Å": 0.43, "it_and_its_neighbours_Å": "Sn 0.00 0.00 1.46; Si -2.07 -0.77 -0.22; Si 0.61 2.12 -0.24; Si 2.27 -0.45 -0.20; Ni -1.72 1.42 -0.52"}}, {"site_under_the_outermost_atoms_Å": 0.5, "the_guest_lies": "in the site", "formation_energy_eV": {"rev-vdW-DF2": 0.65, "RPBE": 0.7, "BEEF-vdW": 0.65, "r²SCAN+rVV10": 0.7, "range": "0.05 eV, 7% of their mean size", "signs": "agree"}, "energy_over_that_at_4.0_Å_eV": {"rev-vdW-DF2": -3.16, "RPBE": -3.06, "BEEF-vdW": -3.14, "r²SCAN+rVV10": -3.37, "range": "0.31 eV, 10% of their mean size", "signs": "agree"}, "in_rev-vdW-DF2": {"move_off_the_site_Å": 0.56, "height_over_the_clean_face's_outermost_atoms_Å": -0.09, "nearest_neighbours_Å": {"Ni": [2.61, 2.85, 2.98], "Si": [2.75, 2.85, 2.85, 2.88, 3.13]}, "bader_charge_e": 0.36, "largest_move_of_a_film_atom_Å": 1.36, "it_and_its_neighbours_Å": "Sn 0.00 0.00 -0.09; Ni 2.29 -1.25 -0.29; Si -2.68 0.38 -0.59; Si 0.26 0.89 -2.78; Ni 0.27 -1.40 -2.55; Si 2.65 1.05 -0.17; Si -0.85 2.68 0.49; Ni 1.09 2.50 -1.28; Si 0.85 -3.01 -0.07"}}, {"site_under_the_outermost_atoms_Å": 1.7, "the_guest_lies": "beside or over the vacancy, rather than in it", "formation_energy_eV": {"rev-vdW-DF2": 2.61, "RPBE": 2.73, "BEEF-vdW": 2.72, "r²SCAN+rVV10": 2.85, "range": "0.24 eV, 9% of their mean size", "signs": "agree"}, "energy_over_that_at_4.0_Å_eV": {"rev-vdW-DF2": -1.2, "RPBE": -1.02, "BEEF-vdW": -1.07, "r²SCAN+rVV10": -1.22, "range": "0.20 eV, 18% of their mean size", "signs": "agree"}, "in_rev-vdW-DF2": {"move_off_the_site_Å": 0.93, "height_over_the_clean_face's_outermost_atoms_Å": -0.8, "nearest_neighbours_Å": {"Si": [2.61, 2.73, 2.81, 2.84, 2.87, 3.08], "Ni": [2.63, 2.68, 2.81]}, "bader_charge_e": 0.3, "largest_move_of_a_film_atom_Å": 1.08, "it_and_its_neighbours_Å": "Sn 0.00 0.00 -0.80; Si 0.85 1.97 0.67; Ni 2.07 -1.52 -1.40; Ni -2.15 -1.50 -0.24; Si -0.08 -2.23 0.78; Si 1.50 -0.08 -3.18; Ni 0.69 2.09 -2.55; Si -2.52 0.84 0.20; Si -1.55 1.34 -2.81; Si -1.84 -1.81 -2.48"}}, {"site_under_the_outermost_atoms_Å": 4.0, "the_guest_lies": "in the site", "formation_energy_eV": {"rev-vdW-DF2": 3.82, "RPBE": 3.76, "BEEF-vdW": 3.79, "r²SCAN+rVV10": 4.07, "range": "0.31 eV, 8% of their mean size", "signs": "agree"}, "in_rev-vdW-DF2": {"move_off_the_site_Å": 0.14, "height_over_the_clean_face's_outermost_atoms_Å": -3.84, "nearest_neighbours_Å": {"Si": [2.58, 2.6, 2.62, 2.64, 2.64, 2.76], "Ni": [2.65, 2.66, 2.7, 2.78]}, "bader_charge_e": 0.28, "largest_move_of_a_film_atom_Å": 0.41, "it_and_its_neighbours_Å": "Sn 0.00 0.00 -3.84; Si -1.90 -0.14 -2.09; Si -0.96 -1.82 -5.43; Si 1.50 -1.64 -2.46; Si -0.69 1.59 -5.83; Si 1.77 1.75 -2.95; Ni 1.69 1.30 -5.42; Ni -0.93 -2.29 -2.86; Ni -2.31 1.37 -4.13; Si 1.92 -1.05 -5.52; Ni -0.06 1.54 -1.52"}}], "doubts": ["Some of these results are doubtful; see the notes after them."], "notes_on_the_results": {"doubts": ["The state at 0.3 Å isn't the lowest that was found. A structure with the guest over 2.4 Å from the site lies 0.21 eV lower, in rev-vdW-DF2 on the structures' mesh, and such structures weren't sought for themselves.", "The state at 0.5 Å has one of the film's atoms 1.4 Å off its site, so its energy includes that rearrangement.", "The state at 1.7 Å isn't the lowest that was found. A structure with the guest over 2.4 Å from the site lies 1.87 eV lower, in rev-vdW-DF2 on the structures' mesh, and such structures weren't sought for themselves.", "The state at 4.0 Å isn't the lowest that was found. A structure with one of the film's atoms moved by over 1.5 Å lies 1.79 eV lower, in rev-vdW-DF2 on the structures' mesh, and such structures weren't sought for themselves."]}, "run_times": ["a search with the learned potential PET-MAD, 5 runs (76 atoms): 60 to 155 s each on 16 vCPUs (AMD EPYC, Intel Xeon).", "rev-vdW-DF2 single point on a slab in our DFT code, 5 runs (76 atoms): 83 to 141 s each on 16 vCPUs (Intel Xeon).", "r²SCAN+rVV10 single point on a slab in our DFT code, 5 runs (76 atoms): 206 to 379 s each on 16 vCPUs (Intel Xeon)."]}